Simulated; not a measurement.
{"formula": "CaTe", "space_group": "Fm-3m", "property": "relaxed structure and ground state", "method": {"name": "r²SCAN0", "program": "dft", "in_general": "The crystal is relaxed with density functional theory in a plane-wave PAW code, using r²SCAN0, a hybrid of r²SCAN with a quarter of exact exchange, with spin. DFT starts from a learned potential's guess (PET-MAD or PET-OMat) where that lies near the starting structure, and from the starting structure too where the guess goes far. A few collinear magnetic orders are tried wherever a moment survives, and the relaxation keeps the starting symmetry unless such an order lowers it. All this is at 0 K, for perfectly ordered crystals, without zero-point energy, spin–orbit coupling, a Hubbard U or long-range dispersion forces. Here r²SCAN relaxes each crystal first and searches its magnetic orders. r²SCAN0 then relaxes it again on a coarser k-mesh, and its energy is corrected to the usual mesh by the change that r²SCAN shows between the two. In HSE06, where we tested it, that leaves an error of about 2 meV per atom in an insulator, and up to 20 in a metal. Where both functionals give a crystal no moments and a gap of over 0.15 eV, and r²SCAN shows that the coarser mesh displaces its structure, that is corrected in the same way.", "caveats": ["Spin–orbit coupling, which is left out, may narrow this gap. In our tests on 257 tellurides, pooled over methods from PBE and r²SCAN to hybrids and G₀W₀, it took 0.2 eV off the gap in the median, and up to 0.6."]}, "values": {"volume_Å3_per_atom": 32.48, "density_g_per_cm3": 4.29, "formation_energy_eV_per_atom": -2.035, "band_gap_eV": 3.26, "least_direct_gap_eV": 4.5, "magnetic_order": "none"}, "structure": {"cell": {"a": 6.381}, "sites": [["Ca", "4a", 0, 0, 0], ["Te", "4b", 0.5, 0.5, 0.5]], "relaxed_in": "r²SCAN0", "starting_structure": "a measured one from the Crystallography Open Database", "before_relaxation": {"space_group": "Fm-3m", "cell": {"a": 6.345}, "sites": [["Ca", "4a", 0, 0, 0], ["Te", "4b", 0.5, 0.5, 0.5]]}}, "measured": ["Measured at an unlisted temperature: a = 6.345 Å (Wyckoff, Crystal Structures, volume 1, 1963; COD 9008608). The relaxed volume is 1.7% larger."], "notes_on_the_results": {"notes": ["Relaxed CaTe: space group Fm-3m, 2 atoms in the primitive cell, 32.48 Å³ per atom, 4.29 g/cm³", "Neighbours: Ca has 6 Te at 3.19 Å [CaTe₆ octahedron]. Te has 6 Ca at 3.19 Å.", "Formation energy: −2.035 eV per atom, from fcc Ca (space group Fm-3m) and trigonal Te (space group P3_121).", "Magnetism: no moments.", "r²SCAN had relaxed the crystal to 32.48 Å³ per atom.", "Band gap (r²SCAN0): 3.26 eV, indirect, from Γ to X. The least direct gap is 4.50 eV, at X. Spin–orbit coupling, which is left out, may narrow this gap. In our tests on 257 tellurides, pooled over methods from PBE and r²SCAN to hybrids and G₀W₀, it took 0.2 eV off the gap in the median, and up to 0.6. On this structure r²SCAN's gap is 1.96 eV, and its least direct gap is 3.06 eV."]}, "run_times": {"this_calculation": ["r²SCAN single point, 4 runs (2 atoms): from 1 s (8×8×8 k-mesh) to 3 s (5×5×5 k-mesh, spin-polarised) on 4 vCPUs, summing to 6 s.", "r²SCAN relaxation (2 atoms, 5×5×5 k-mesh, 3 steps): 3 s on 4 vCPUs (Intel Xeon).", "r²SCAN0 relaxation (2 atoms, 4×4×4 k-mesh, 2 steps): 4 s on 16 vCPUs (AMD EPYC).", "r²SCAN single point with band energies, 4 runs (2 atoms, 5×5×5 k-mesh): from 1 s (bands at 47 k-points) to 1 s (bands at 4 k-points) on 4 vCPUs (AMD EPYC), summing to 4 s.", "r²SCAN0 single point with band energies (2 atoms, 5×5×5 k-mesh, bands at 1 k-point): 4 s on 16 vCPUs (AMD EPYC).", "Together these used 3.0 vCPU-minutes."]}}